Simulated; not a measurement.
{"formula": "Tl3Cu2NiBr9", "space_group": "P-3m1", "property": "plasma frequency and Fermi velocity", "method": {"name": "r²SCAN+U+rVV10 (U = 3 eV on Cu and 2.4 eV on Ni)", "program": "The DFT code and BoltzTraP2 26.3.1", "known_error": "In our tests on 28 metals, its plasma frequencies missed the measured ones by 13% in the median and were mostly too high, most of all in the magnets Fe and FeSn, at 1.7 and 2.6 times the measured."}, "notes": ["BoltzTraP2 interpolated the bands from 181 irreducible k-points. The sums over the Fermi surface are at 300 K, without spin–orbit coupling. The plasma frequency is Drude's, unscreened. All electrons are taken to have one mean free path λ, which isn't calculated. Correlations that make electrons heavier are left out.", "These figures depend on the U, and this method can leave a real Mott insulator metallic.", "These are the figures of the magnetic order that is given, and can change much with that order.", "The remaining notes are on the crystal's structure and ground state.", "r²SCAN+U+rVV10 can choose the wrong magnetic order, or give one to a crystal that really has none."], "caution": "The crystal's structure or ground state is in some doubt; see the notes after the results.", "values": {"plasma_frequency_eV": 1.74, "rms_fermi_velocity_1e5_m_per_s": 3.5, "resistivity_times_mean_free_path_1e-16_ohm_m2": 63.5, "lowest_plasma_frequency_eV": 1.68, "highest_plasma_frequency_eV": 1.77, "resistivity_times_mean_free_path_along_best_axis_1e-16_ohm_m2": 61.6, "resistivity_times_mean_free_path_along_worst_axis_1e-16_ohm_m2": 67.6, "spin_polarisation_of_current_percent": 93}, "structure": {"cell": {"a": 7.181, "c": 8.762}, "sites": [["Tl", "1a", 0, 0, 0], ["Tl", "2d", "1/3", "2/3", 0.3327], ["Cu", "2d", "1/3", "2/3", 0.8353], ["Ni", "1b", 0, 0, 0.5], ["Br", "3e", 0.5, 0, 0], ["Br", "6i", 0.1653, 0.8347, 0.6653]], "relaxed_in": "r²SCAN+U+rVV10 (U = 3 eV on Cu and 2.4 eV on Ni)", "starting_structure": "a calculated one from the Alexandria database"}, "ground_state": {"method": "r²SCAN+U+rVV10", "program": "dft", "energy_above_hull_meV_per_atom": 62, "magnetic_order": "ferrimagnetic"}, "notes_on_the_results": {"notes": ["The plasma frequency is 1.77 eV in the ab plane and 1.68 along c, with a root mean square of 1.74.", "The resistivity times λ is 61.6 × 10⁻¹⁶ Ω m² in the ab plane and 67.6 along c, with a harmonic mean of 63.5.", "The mean plasma frequency is 1.71 eV for the spin of the positive moments and 0.33 eV for the spin of the negative moments, which add in squares. In these sums the two spins have 0.18 and 0.06 states per eV and atom, with root-mean-square velocities of 3.99 and 1.31 × 10⁵ m/s. With one relaxation time, the current's spin polarisation is 93%, in favour of the spin of the positive moments.", "The remaining notes are on the crystal's structure and ground state.", "The ground state's Fermi level lies about 1.1 eV below a gap of about 0.6 eV, with 2 holes between them for every 15 atoms.", "The crystal comes out as a metal with its U, which suits insulators: a U favours moments, and an order of charges or orbitals that would open a gap can be missed."]}, "run_times": {"this_property": ["r²SCAN+U+rVV10 single point with band energies, 5 runs (15 atoms, 384 k-points, spin-polarised): from 19 s (bands at 31 k-points) to 72 s (bands at 320 k-points) on 16 vCPUs, summing to 4.3 min.", "BoltzTraP2, band interpolation and Boltzmann transport, 3 runs (15 atoms, 12 bands): from 2 s (181 irreducible k-points) to 3 s (62 irreducible k-points) on 4 vCPUs (AMD EPYC), summing to 8 s.", "Together these used 70 vCPU-minutes."]}}